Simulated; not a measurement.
{"formula": "LaSbO4", "space_group": "I4_1/a", "property": "refractive index and optical absorption", "method": {"name": "r²SCAN by independent particles, moved to HSE06's gap, without excitons, local fields, phonons or spin–orbit coupling", "program": "dft", "known_error": "In our tests on 54 crystals with direct gaps over 1.2 eV, it missed the refractive index measured below the gap by 3% on average, while Abbe numbers were about a quarter too high, and absorption near the edge was often only half the measured."}, "notes": ["r²SCAN misplaces the f levels of La, so the transitions from or to them are unreliable.", "The remaining notes are on the crystal's structure and ground state.", "The gap in r²SCAN is typically 20 to 30% too narrow, by our tests."], "caution": "The crystal's structure or ground state is in some doubt; see the notes after the results.", "values": {"refractive_index_at_long_wavelengths": 1.95, "electronic_permittivity": 3.79, "refractive_index_at_589_nm": 1.98, "refractive_index_at_589_nm_by_polarisation": {"across c": 1.99, "along c": 1.97}, "birefringence_at_long_wavelengths": 0.022, "birefringence_at_589_nm": 0.022, "abbe_number": 36, "onset_of_direct_absorption_at_1_per_μm_eV": 4.6, "onset_above_band_gap_eV": 0.01, "onset_of_direct_absorption_at_10_per_μm_eV": 5.16, "direct_absorption_at_589_nm_per_μm": 0, "efficiency_of_an_ideal_solar_cell_0.5_μm_thick_by_direct_absorption_percent": 0.0}, "structure": {"origin_choice": 2, "cell": {"a": 5.425, "c": 11.72}, "sites": [["La", "4a", 0, 0.25, 0.125], ["Sb", "4b", 0, 0.25, 0.625], ["O", "16f", 0.1647, 0.0039, 0.7102]], "relaxed_in": "r²SCAN", "starting_structure": "a calculated one from the Alexandria database"}, "ground_state": {"method": "r²SCAN", "program": "dft", "energy_above_hull_meV_per_atom": 52, "magnetic_order": "none"}, "notes_on_the_results": {"notes": ["Every transition is moved up by 1.09 eV, which makes the least direct gap 4.59 eV, as in HSE06. That is also its band gap.", "The transition across r²SCAN's least direct gap, at Γ, is allowed: its Kane energy 2|p|²/m is 4.02 eV, as a mean over polarisations (3.4 across c and 5.3 along c). That is summed over the 3 transitions within about 0.03 eV of the lowest.", "The polarisations' onsets lie close together: their spread, from where one reaches 1 per μm to where all do, is 0.01 eV.", "Up to 12 eV, the mean ε₂, smoothed by 0.1 eV, has peaks of 2.7 at 5.9 eV, 3.6 at 7.4 eV and 6.3 at 9.9 eV.", "The onsets share the error of HSE06's gap. In our tests on crystals other than halides to which it gave 4 to 6 eV, HSE06 missed 14 measured band gaps by 0.4 eV on average, nearly always too narrow, and 28 edges of absorption by as much, either way.", "The remaining notes are on the crystal's structure and ground state.", "The crystal lies 52 meV per atom above another structure of this formula, one from the Materials Project in space group P2_1/c."]}, "run_times": {"this_property": ["HSE06 single point with band energies (12 atoms, 32 k-points, bands at 3 k-points): 22 s on 16 vCPUs (Intel Xeon).", "r²SCAN single point with independent-particle optics (12 atoms, 5×5×5 k-mesh, 112 bands, k·p interpolation between the k-points): 59 s on 4 vCPUs (Intel Xeon).", "r²SCAN single point with independent-particle optics (12 atoms, 5×5×5 k-mesh, 1 k-point for the optics, 46 empty bands): 21 s on 4 vCPUs (Intel Xeon).", "Together these used 11 vCPU-minutes."]}}